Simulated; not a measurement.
{"formula": "Ca2CoIrO6", "space_group": "P2_1/c", "property": "band gap and magnetic moments under pressure", "method": {"name": "r²SCAN+U (U = 2.3 eV on Co), from cells of slightly less and more volume with the shape and atoms relaxed, at 0 K", "program": "dft", "known_error": "In our tests of r²SCAN on nine mostly stiff crystals without moments, the gap's dE/d ln V was on average 1.0 eV from the measured one and its dE/dP 7 meV per GPa, though a soft crystal's error per GPa can be many times that, and those tests say nothing of a magnet's slopes."}, "notes": ["The slopes leave out spin–orbit coupling, which can change them.", "The remaining notes are on the crystal's structure and ground state.", "With spin–orbit coupling a gap in r²SCAN+U is usually too narrow, so it needn't be nearer the real one than the gap without.", "The magnetic orders were compared without spin–orbit coupling, which is strong on Ir, and can change which is lowest.", "r²SCAN+U can choose the wrong magnetic order, or give one to a crystal that really has none."], "caution": "The crystal's structure or ground state is in some doubt; see the notes after the results.", "structure": {"cell": {"a": 5.358, "b": 5.574, "c": 9.347, "beta": 124.7}, "sites": [["Ca", "4e", 0.2328, 0.0605, 0.7482], ["Co", "2a", 0, 0, 0], ["Ir", "2d", 0.5, 0, 0.5], ["O", "4e", 0.1616, 0.1919, 0.4542], ["O", "4e", 0.2612, 0.7111, 0.4482], ["O", "4e", 0.3517, 0.0298, 0.2575]], "relaxed_in": "r²SCAN+U (U = 2.3 eV on Co)", "starting_structure": "a calculated one from the Materials Project"}, "values": {"gap_slope_with_pressure_meV_per_GPa": -10.5, "gap_slope_with_log_volume_eV": 1.58, "least_direct_gap_slope_with_log_volume_eV": 1.61, "log_moment_slope_with_log_volume": 0.27, "hydrostatic_bulk_modulus_GPa": 151}, "ground_state": {"method": "r²SCAN+U", "program": "dft", "energy_above_hull_meV_per_atom": 7, "band_gap_eV": 0.76, "band_gap_with_spin_orbit_eV": 0.6, "magnetic_order": "antiferromagnetic"}, "notes_on_the_results": {"notes": ["With 2% less and more volume (steps of 0.02 in ln V), and the shape and atoms relaxed, in the same magnetic order, the pressure changes by +3.16 and −2.89 GPa, which is a bulk modulus of 151 GPa. Each 1% of volume changes a by 0.37%, b by 0.30% and c by 0.36%, and the angles too.", "The r²SCAN+U gap changes by −32 meV when squeezed and by +31 meV when stretched, so dE/d ln V is 1.58 eV and dE/dP is −10.5 meV per GPa.", "The least direct gap changes by −33 meV when squeezed and by +31 meV when stretched, so its dE/d ln V is 1.61 eV and its dE/dP is −10.7 meV per GPa.", "The integral of the spin density's size, which is 0.56 μB per atom, changes by −0.57% when squeezed and by +0.53% when stretched, so d ln m/d ln V is 0.27.", "The remaining notes are on the crystal's structure and ground state.", "In its magnetic order, a distortion shifts atoms by up to 0.02 Å, which is averaged out in the structure that is given.", "The ground state's band edges weren't searched for again with spin–orbit coupling, so its gap with that may be too wide.", "The crystal has moments on Ir, which has no U, and in our tests on such compounds the gap in r²SCAN+U was typically a third of HSE06's."]}, "run_times": {"this_property": ["r²SCAN+U relaxation in a fixed cell, 9 runs (40 atoms, 100 k-points, spin-polarised): from 3.3 min (2 steps) to 7.2 min (5 steps) on 16 vCPUs (AMD EPYC), summing to 47 min.", "r²SCAN+U single point with band energies, 3 runs (40 atoms, 100 k-points, bands at 52 k-points, spin-polarised): 2.3 to 3.2 min each on 16 vCPUs (AMD EPYC), summing to 7.9 min.", "Together these used 15 vCPU-hours."]}}